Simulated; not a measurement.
{"formula": "Cs3Pd2Br7", "space_group": "I4/mmm", "property": "refractive index and optical absorption", "method": {"name": "r²SCAN+rVV10 by independent particles, moved to HSE06's gap, without excitons, local fields, phonons or spin–orbit coupling", "program": "dft", "known_error": "We have no test on magnets, and in our tests on 54 other crystals with direct gaps over 1.2 eV, it missed the refractive index measured below the gap by 3% on average."}, "notes": ["The onsets share the error of HSE06's gap. In our one test on a magnet of a 4d or 5d metal HSE06's gap was about 2 eV wider than the measured one, and in 44 magnetic insulators of 3d metals it missed by 0.7 eV on average.", "The remaining notes are on the crystal's structure and ground state.", "Without a U, the gap in r²SCAN+rVV10 of a compound with moments on an open d shell can be several times too narrow.", "r²SCAN+rVV10 can choose the wrong magnetic order, or give one to a crystal that really has none."], "caution": "Some of these results are doubtful; see the notes after them.", "values": {"refractive_index_at_long_wavelengths": 3.08, "electronic_permittivity": 9.48, "refractive_index_at_589_nm": 2.4, "refractive_index_at_589_nm_by_polarisation": {"across c": 2.61, "along c": 2.35}, "birefringence_at_long_wavelengths": 0.856, "birefringence_at_589_nm": 0.265, "abbe_number": null, "onset_of_direct_absorption_at_1_per_μm_eV": 1.62, "onset_above_band_gap_eV": 0.39, "onset_of_direct_absorption_at_10_per_μm_eV": 1.62, "direct_absorption_at_589_nm_per_μm": 70, "efficiency_of_an_ideal_solar_cell_0.5_μm_thick_by_direct_absorption_percent": 21.1}, "structure": {"cell": {"a": 5.271, "c": 27.795}, "sites": [["Cs", "2a", 0, 0, 0], ["Cs", "4e", 0, 0, 0.182], ["Pd", "4e", 0, 0, 0.4058], ["Br", "2b", 0, 0, 0.5], ["Br", "4e", 0, 0, 0.3114], ["Br", "8g", 0, 0.5, 0.0931]], "relaxed_in": "r²SCAN+rVV10", "starting_structure": "a calculated one from the Alexandria database"}, "ground_state": {"method": "r²SCAN+rVV10", "program": "dft", "energy_above_hull_meV_per_atom": 2, "magnetic_order": "antiferromagnetic"}, "notes_on_the_results": {"notes": ["Every transition is moved up by 0.92 eV, which makes the least direct gap 1.62 eV, as in HSE06. The band gap in HSE06 is 1.23 eV, and without phonons nothing is absorbed between the two.", "The transition across r²SCAN+rVV10's least direct gap is allowed: its Kane energy 2|p|²/m is 2.45 eV, as a mean over polarisations (3.7 across c and 0.01 along c). Several states lie at each end, and the Kane energy is summed over those at one end.", "The polarisations' onsets lie close together: their spread, from where one reaches 1 per μm to where all do, is 0.04 eV.", "Up to 9 eV, the mean ε₂, smoothed by 0.1 eV, has peaks of 30 at 1.7 eV, 1.3 at 4.0 eV, 1.3 at 4.5 eV and 1.2 at 6.0 eV.", "Light of 589 nm lies above the direct gap, so the index there is the real part of a complex one, which we haven't tested and which can change fast with the wavelength. The mean index doesn't rise from 656 nm to 486, where it is 3.01 and 1.18, so it has no Abbe number.", "Sunlight (AM1.5G) offers 38.5 mA/cm² above the band gap of 1.23 eV, of which a film 500 nm thick on a mirror, with no reflection at its front, absorbs 24.8 by direct transitions. With only the radiative loss of a perfect absorber with that gap, a film's efficiency would be 21.1%. With so indirect a gap a real film also absorbs with a phonon's help, as silicon does, and could be far more efficient. That is as uncertain as the absorption near the edge.", "The shift exceeds the gap that it corrects, so the strength of the absorption near the edge is uncertain. Where that absorption is strong, the index is uncertain too, even at long wavelengths. In a magnet one shift for all transitions is crude, and those within an ion's own shell, which colour many such crystals, are missing."]}, "run_times": {"this_property": ["HSE06 single point with band energies (24 atoms, 15 k-points, bands at 10 k-points, spin-polarised): 79 s on 32 vCPUs (Intel Xeon).", "r²SCAN+rVV10 single point with independent-particle optics (24 atoms, 75 k-points, 265 bands, k·p interpolation between the k-points, spin-polarised): 3.7 min on 16 vCPUs (Intel Xeon).", "r²SCAN+rVV10 single point with independent-particle optics (24 atoms, 75 k-points, 1 k-point for the optics, 59 empty bands, spin-polarised): 73 s on 16 vCPUs (Intel Xeon).", "Together these used 2.0 vCPU-hours."]}}